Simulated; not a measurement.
{"material": "amorphous SiO₂/largely crystalline HfO₂ with an oxide layer of Mg, at 3.6×10¹⁴ cations/cm²", "family": "thinner and thicker dipole layers between amorphous silica and largely crystalline hafnia", "design": {"dopant": "Mg", "codopant": null, "share": 50, "cations": 4}, "added_cations_1e14_per_cm2": {"Mg": 3.63}, "method": "Learned potentials made this structure. NEP89 quenched the two films, and PET-MAD relaxed them, and then, with every mass set to 25 u, melted the middle of the stack at 5000 K, held it at 3200 K for 4.5 ps, cooled it to 1400 K in 9 ps and then to 100 K, and relaxed it. r²SCAN at 500 eV (PAW, Γ point, dipole correction) then relaxed it for up to 12 steps, towards 0.12 eV/Å. Atoms tagged 0 stayed where the potentials put them, and those tagged 2 moved as one body. The undoped stacks' and crystalline oxides' values were calculated beforehand in the DFT code, with the same PAW files. A threshold shift is the vacuum step of a blank, which is the same stack with a layer of HfO₂, less this stack's. The blank's layer has as many cations as this one. What HSE06 adds to the blank is taken from a blank with eight. No cell was tested for whether bonds still join the silica to the hafnia.", "check_against_measurements": "At this dose the method failed its check. With La, Al and Y, mean shifts from the blank were 0.165 V off, where predicting no shift gives 0.166, though the three came out in the measured order. From the stack with no layer, which wasn't the check's zero, they were 0.05 V off. The measured values were interpolated or scaled from other doses, and the other elements and quantities are unchecked at this one. Measured with Mg alone, in other stacks: −0.2 V (Ritzenthaler et al., ICICDT 2015) and −0.5 V (Sato et al., VLSI Symposium 2008), both at unknown doses.", "limits": "There is no silicon channel, gate metal or fixed charge, and the layer was put at the interface by hand. The potentials have no explicit long-range electrostatics. PET-MAD's energies favour large dipoles more than r²SCAN's do, so it probably exaggerates differences between layers. The slab's free faces can set its gap. The melt's height is fixed by an assumed volume for each oxide, which the added thickness mostly repeats.", "note": "This is one small glass. Its step scatters from glass to glass by 0.6 to 1.2 V, depending on the layer, so only the mean of many is a prediction. A state's shares are as the DFT code divides it among the atoms, and another division would give other shares.", "zero_of_the_shifts": "The blank only adds HfO₂ to HfO₂, which should shift nothing, yet its vacuum step lies 0.21 ± 0.05 V from that of the stack with no layer, for an unknown cause. So the zero of these shifts is unsure by about that much, and those from the blank were mostly more negative than the measured ones.", "threshold_shift_of_all_cells_V": {"mean": -0.235, "standard_error": 0.078, "cells": 127, "mean_from_the_stack_with_no_layer": -0.021}, "r2SCAN": {"vacuum_step_hafnia_less_silica_eV": -1.315, "slab_gap_eV": 4.121, "highest_filled_state_shares": {"O": 0.95, "Si": 0.04, "Hf": 0.0, "Mg": 0.02}, "lowest_empty_state_shares": {"O": 0.4, "Si": 0.0, "Hf": 0.6, "Mg": 0.0}, "threshold_shift_V": -0.04, "largest_force_left_eV_per_angstrom": 0.078, "dopants": {"Mg": {"effective_coordination_number": 3.9, "oxygen_bond_angstrom": 2.022, "share_of_its_oxygens_on_Si": 0.91, "share_of_its_oxygens_on_Hf": 0.36}}, "Si_O_Si_bridges": 40, "oxygens_on_one_Si": 16, "O_O_bonds": 0}, "structure_from_the_learned_potentials": {"cell_angstrom": [10.5, 10.5, 28.0], "elements": "O O O O O O Si Si O Si Si O Si Si O O O Si O O O O O Si O Si O O O O O O Si O O Si Si Si O Si O O O O Si O O O Si O O Si Si Si O Si O O O Si O Si O O O Si O O O Si O O O Hf O Hf O O Hf O O O O O Hf Hf O O O O O O Hf O Hf O O O O Hf O O O O O O Hf Hf Hf Hf O O Hf O O O Hf Hf O O O Hf O O O Hf Hf Hf O Hf O O O Hf Hf O O Hf O O O O O Hf O Mg Mg O Mg O Mg O", "tags": "01001011010111000000111110000110010111011001010100001110001000111111111121122112221212221211211211112221111212112222212221212222212112111211211111111111", "positions_angstrom": [[6.141, 8.973, 7.713], [10.24, 2.901, 12.573], [9.391, 1.949, 9.473], [10.166, 5.298, 6.667], [0.804, 7.665, 10.263], [6.963, 2.756, 8.826], [8.322, 3.173, 9.582], [1.461, 7.745, 11.754], [1.742, 6.793, 5.895], [4.153, 8.736, 10.903], [8.683, 5.002, 7.273], [6.932, 0.802, 12.063], [5.793, 5.352, 13.225], [5.232, 0.81, 11.894], [5.403, 3.307, 6.868], [3.148, 7.397, 8.072], [1.824, 9.548, 8.396], [3.17, 6.574, 6.667], [3.683, 3.306, 8.846], [4.172, 9.455, 9.463], [4.69, 7.251, 10.636], [0.304, 9.394, 15.104], [9.618, 5.421, 12.683], [3.276, 2.76, 10.377], [2.173, 6.349, 12.118], [0.199, 6.823, 6.418], [8.494, 9.266, 6.989], [4.538, 7.1, 5.939], [6.724, 8.22, 5.418], [1.774, 2.065, 10.742], [9.875, 0.682, 11.441], [7.877, 6.436, 7.052], [0.592, 8.653, 8.983], [3.236, 4.067, 11.338], [10.077, 9.801, 9.467], [9.123, 0.437, 9.962], [2.866, 4.981, 12.619], [7.44, 0.098, 13.577], [7.638, 0.006, 9.228], [7.403, 3.218, 17.078], [4.618, 7.95, 17.273], [3.407, 5.007, 6.919], [8.854, 4.558, 8.847], [1.664, 4.333, 13.526], [5.357, 8.448, 6.356], [6.005, 2.708, 16.44], [4.016, 9.436, 6.698], [7.404, 1.524, 14.358], [8.147, 7.855, 6.207], [7.968, 3.675, 6.588], [6.979, 1.038, 6.88], [7.304, 10.127, 7.701], [0.629, 1.656, 11.904], [5.814, 6.13, 10.197], [8.905, 7.56, 14.773], [4.506, 4.257, 7.835], [0.11, 7.644, 7.819], [5.345, 5.358, 8.748], [6.427, 6.65, 13.966], [3.329, 9.028, 8.147], [9.567, 7.525, 5.439], [6.842, 2.643, 7.216], [8.074, 3.621, 11.076], [9.913, 4.275, 14.928], [5.05, 9.712, 11.799], [9.83, 8.664, 14.019], [5.789, 5.215, 11.578], [2.684, 8.796, 11.609], [7.309, 6.648, 10.104], [0.03, 4.289, 13.416], [0.307, 8.145, 12.811], [1.409, 1.048, 13.187], [10.341, 3.597, 22.58], [2.067, 1.056, 15.037], [7.075, 7.191, 17.256], [10.339, 10.287, 21.055], [5.09, 9.169, 20.767], [6.753, 5.311, 19.026], [5.172, 6.316, 18.19], [5.089, 6.447, 20.568], [5.09, 3.917, 20.758], [6.837, 3.598, 22.578], [3.352, 0.051, 18.916], [8.589, 9.172, 20.762], [5.353, 1.496, 18.536], [6.839, 5.036, 21.048], [10.342, 6.403, 22.52], [10.337, 1.154, 22.532], [6.847, 0.158, 19.003], [1.588, 9.167, 20.763], [1.328, 2.535, 16.436], [3.428, 2.609, 18.272], [1.588, 7.695, 22.152], [10.021, 7.47, 17.955], [3.252, 3.872, 16.712], [8.59, 3.922, 20.766], [8.216, 4.661, 16.971], [8.753, 10.077, 17.056], [10.395, 2.462, 18.578], [3.491, 9.486, 17.137], [5.097, 1.196, 20.571], [8.589, 6.45, 20.566], [3.336, 8.843, 22.582], [5.137, 0.302, 16.996], [3.282, 5.553, 18.87], [1.618, 0.14, 16.911], [5.374, 1.17, 15.138], [1.589, 2.448, 22.157], [8.401, 6.268, 18.342], [5.089, 7.696, 22.155], [3.594, 2.396, 15.356], [4.722, 1.425, 13.272], [10.341, 5.034, 21.049], [3.34, 6.401, 22.524], [1.594, 6.444, 20.566], [10.338, 8.844, 22.579], [3.339, 10.281, 21.054], [0.004, 9.221, 17.118], [6.838, 6.404, 22.523], [6.84, 8.845, 22.581], [8.59, 1.202, 20.571], [1.62, 1.445, 18.476], [1.591, 3.915, 20.762], [8.781, 9.76, 13.371], [3.34, 3.595, 22.579], [3.34, 5.033, 21.049], [8.588, 7.7, 22.15], [5.091, 2.45, 22.153], [3.342, 1.153, 22.523], [8.675, 1.01, 18.413], [1.585, 1.195, 20.574], [1.929, 8.155, 17.597], [3.513, 10.23, 15.198], [6.84, 10.288, 21.056], [10.303, 3.789, 16.976], [10.492, 10.432, 18.915], [6.887, 4.243, 13.722], [8.59, 2.449, 22.157], [4.489, 1.696, 10.738], [7.108, 2.653, 18.601], [6.844, 1.155, 22.531], [10.272, 5.113, 18.767], [4.173, 5.153, 13.572], [1.449, 6.405, 18.4], [8.711, 2.299, 16.718], [8.581, 5.557, 10.992], [7.735, 2.776, 12.8], [4.778, 5.074, 16.74], [8.306, 5.688, 14.294], [1.553, 5.06, 16.86], [6.875, 8.002, 15.375], [6.363, 9.792, 14.502]]}, "structure_after_r2SCAN": {"cell_angstrom": [10.5, 10.5, 28.0], "elements": "O O O O O O Si Si O Si Si O Si Si O O O Si O O O O O Si O Si O O O O O O Si O O Si Si Si O Si O O O O Si O O O Si O O Si Si Si O Si O O O Si O Si O O O Si O O O Si O O O Hf O Hf O O Hf O O O O O Hf Hf O O O O O O Hf O Hf O O O O Hf O O O O O O Hf Hf Hf Hf O O Hf O O O Hf Hf O O O Hf O O O Hf Hf Hf O Hf O O O Hf Hf O O Hf O O O O O Hf O Mg Mg O Mg O Mg O", "tags": "01001011010111000000111110000110010111011001010100001110001000111111111121122112221212221211211211112221111212112222212221212222212112111211211111111111", "positions_angstrom": [[6.141, 8.973, 7.713], [10.42, 2.982, 12.383], [9.391, 1.949, 9.473], [10.166, 5.298, 6.667], [0.852, 7.664, 10.239], [6.963, 2.756, 8.826], [8.326, 3.168, 9.576], [1.572, 7.663, 11.696], [1.742, 6.793, 5.895], [4.224, 8.718, 10.887], [8.683, 5.002, 7.273], [7.081, 0.737, 11.867], [5.895, 5.364, 13.168], [5.38, 0.788, 11.72], [5.403, 3.307, 6.868], [3.148, 7.397, 8.072], [1.824, 9.548, 8.396], [3.17, 6.574, 6.667], [3.683, 3.306, 8.846], [4.172, 9.455, 9.463], [4.762, 7.247, 10.603], [0.378, 9.5, 14.924], [9.739, 5.476, 12.544], [3.342, 2.674, 10.325], [2.298, 6.239, 11.906], [0.199, 6.823, 6.418], [8.494, 9.266, 6.989], [4.538, 7.1, 5.939], [6.724, 8.22, 5.418], [1.827, 2.005, 10.578], [9.91, 0.707, 11.423], [7.877, 6.436, 7.052], [0.592, 8.653, 8.983], [3.36, 3.875, 11.414], [10.077, 9.801, 9.467], [9.116, 0.435, 9.97], [2.988, 4.935, 12.565], [7.561, 0.049, 13.387], [7.638, 0.006, 9.228], [7.489, 3.3, 16.826], [4.714, 8.032, 17.133], [3.407, 5.007, 6.919], [8.854, 4.558, 8.847], [1.769, 4.4, 13.524], [5.357, 8.448, 6.356], [6.11, 2.757, 16.176], [4.016, 9.436, 6.698], [7.585, 1.464, 14.183], [8.147, 7.855, 6.207], [7.968, 3.675, 6.588], [6.979, 1.038, 6.88], [7.304, 10.127, 7.701], [0.706, 1.665, 11.767], [5.868, 6.123, 10.162], [9.06, 7.556, 14.742], [4.506, 4.257, 7.835], [0.11, 7.644, 7.819], [5.345, 5.358, 8.748], [6.562, 6.682, 13.832], [3.329, 9.028, 8.147], [9.567, 7.525, 5.439], [6.842, 2.643, 7.216], [8.108, 3.647, 11.059], [9.967, 4.283, 14.745], [5.142, 9.696, 11.754], [9.944, 8.638, 13.911], [5.848, 5.199, 11.531], [2.778, 8.734, 11.628], [7.354, 6.653, 10.042], [0.146, 4.343, 13.269], [0.464, 8.028, 12.799], [1.52, 1.058, 13.013], [10.412, 3.685, 22.341], [2.15, 1.081, 14.854], [7.147, 7.26, 17.057], [10.41, 10.376, 20.815], [5.16, 9.257, 20.528], [6.839, 5.377, 18.792], [5.242, 6.362, 17.977], [5.16, 6.535, 20.329], [5.161, 4.006, 20.519], [6.908, 3.686, 22.338], [3.413, 0.125, 18.694], [8.66, 9.261, 20.523], [5.437, 1.601, 18.305], [6.91, 5.124, 20.809], [10.413, 6.492, 22.281], [10.408, 1.242, 22.292], [6.925, 0.254, 18.763], [1.659, 9.256, 20.524], [1.419, 2.6, 16.213], [3.517, 2.693, 17.996], [1.659, 7.783, 21.912], [10.113, 7.568, 17.844], [3.321, 3.931, 16.399], [8.661, 4.011, 20.526], [8.291, 4.749, 16.711], [8.834, 10.145, 16.835], [10.487, 2.528, 18.358], [3.576, 9.543, 16.922], [5.168, 1.284, 20.331], [8.66, 6.538, 20.326], [3.407, 8.932, 22.343], [5.204, 0.375, 16.803], [3.356, 5.636, 18.654], [1.711, 0.2, 16.716], [5.487, 1.186, 14.939], [1.66, 2.536, 21.917], [8.482, 6.344, 18.115], [5.16, 7.785, 21.915], [3.689, 2.407, 15.118], [4.951, 1.526, 13.062], [10.412, 5.122, 20.809], [3.411, 6.489, 22.284], [1.665, 6.533, 20.326], [10.408, 8.933, 22.34], [3.41, 10.37, 20.814], [0.088, 9.288, 16.941], [6.909, 6.492, 22.284], [6.91, 8.934, 22.341], [8.661, 1.29, 20.332], [1.728, 1.531, 18.248], [1.662, 4.003, 20.522], [8.842, 9.616, 13.178], [3.411, 3.683, 22.34], [3.411, 5.122, 20.81], [8.659, 7.788, 21.911], [5.162, 2.538, 21.914], [3.413, 1.241, 22.284], [8.751, 1.083, 18.175], [1.656, 1.283, 20.334], [2.007, 8.199, 17.319], [3.612, 10.268, 14.983], [6.91, 10.376, 20.816], [10.398, 3.848, 16.778], [10.569, 10.509, 18.687], [6.98, 4.26, 13.686], [8.661, 2.538, 21.918], [4.564, 1.59, 10.56], [7.184, 2.756, 18.357], [6.915, 1.243, 22.292], [10.345, 5.176, 18.524], [4.27, 5.186, 13.54], [1.527, 6.474, 18.158], [8.799, 2.376, 16.496], [8.664, 5.572, 10.884], [7.804, 2.795, 12.749], [4.851, 5.122, 16.522], [8.425, 5.697, 14.222], [1.632, 5.126, 16.628], [6.994, 8.052, 15.206], [6.447, 9.8, 14.317]]}, "run_times": ["melt and quench of 2 cells with the learned potential PET-MAD, 64 runs (152 atoms): 2,771 to 5,399 s each on 4 vCPUs (AMD EPYC, Intel Xeon).", "r²SCAN relaxation, 128 runs (152 atoms): 72 to 537 s each on 16 vCPUs (AMD EPYC, Intel Xeon).", "HSE06 single point, 4 runs (152 atoms): 340 to 747 s each on 16 vCPUs (AMD EPYC, Intel Xeon)."]}